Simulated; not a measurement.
{"conductor": "WSi2 (C11b)", "space_group": "I4/mmm (139)", "shape": "a free-standing (101) film with both faces ending in Si that, as cut, lies 0.99 Å above the next layer, of W", "atoms_in_the_bare_cut's_repeat": "W2Si4", "nominal_thickness_nm_at_r²SCAN's_lattice": 0.59, "series": ["The (101) films of WSi2 (C11b) with both faces ending in Si that, as cut, lies 0.99 Å above the next layer, of W"], "about": "The ballistic conductance counts the channels that are open along the current, with the atoms at rest. It's the most that this perfect periodic structure could pass, with ideal contacts, and isn't a resistivity: a real line conducts far less once it's longer than a mean free path, and roughness can scatter its surface's states most.", "method": "Plane-wave PAW DFT in VASP, in r²SCAN, PBEsol, RPBE and PBEsol+SOC, at 450 eV, with the datasets Si and W_sv, about 15 Å of vacuum and no dipole correction. The structure is r²SCAN's, and in PBEsol and RPBE it's scaled evenly to that method's own bulk volume, without being relaxed again. PBEsol+SOC adds spin–orbit coupling to PBEsol's converged potential, without further self-consistency. The self-consistent run, which gives the work function, has a Gaussian smearing of 0.06 eV, and k-points that span 60 Å or more. In its fixed potential we took the bands and their slopes at 1804 k-points in r²SCAN, on a mesh that is 3 times as fine near the Fermi level. Our own script then continued each level linearly across its cell of that mesh, found the chemical potential at 300 K, and averaged the number of open channels over the electrons' energies. The bulk's values are calculated likewise, along the same direction. The nominal thickness is that of a layer that holds the conductor's atoms at the bulk's mean volume for an atom. The excess energy is at 0 K, over as much of the bulk crystal as its atoms make. 1 fΩ m² is 10⁻¹⁵ Ω m², and one quantum is 77.5 µS.", "structure_found_by": "It's a flat cut through the crystal. It keeps r²SCAN's bulk lattice along its plane, in the shortest repeat. PBEsol relaxed all its atoms, both as cut and from a shaken start with no symmetry. The shaken one ended no lower, to within 4 meV, so r²SCAN then relaxed the other. Longer repeats and other packings weren't searched, so it needn't be the lowest form, and a real film might reconstruct or break up. r²SCAN's relaxation has 0.1 eV of smearing, and k-points that span 40 Å or more. With those it also tried a start with parallel moments and one with mixed signs. No moment of 0.1 μB stayed that lowers the cell by 3 meV, so the final runs start with no spin.", "tests": "Our sums gave free electrons' exact conductance within 1% in one, two and three dimensions, but they can miscount at a node or a small gap, usually upwards, unless the mesh there is very fine. Several metals' bulk conductances are within about 1% of those that a second code, our DFT code, gave by another method, and CoSi's and CuAl2's within 3%. A finer mesh moved most tested bulks' by at most about 1%. In seven films, of Cu, Ru, Mo, NiAl, MoP, CoSi and NbAs, a cutoff of 600 eV, 5 Å more vacuum, denser k-points or a finer mesh for the bands moved r²SCAN's conductance by at most 1.1%, its excess energy by 0.4% and its work function by 0.03 eV (0.7%). ", "lab_check": "The conductance hasn't been checked against measurements. The work functions missed our check, on 24 clean faces of ten elements, in films of 1.5 nm or more, against Derry, Kern and Worth's recommended values (as arXiv:1902.07811 quotes them). On average r²SCAN's were 0.28 eV (5.9%) off, PBEsol's 0.20 eV (4.2%) and RPBE's 0.41 eV (8.7%), mostly too low, where our mark was 5%. Their changes between faces were 38 to 43% off, against a mark of 35%, though about 89% had the right sign.", "results": {"r²SCAN": {"ballistic_conductance_along": {"[010]": {"in_quanta_of_2e2_over_h_per_nm_of_width": 6.59, "per_area_of_the_cross_section_per_fOhm_m2": 0.859, "the_bulk's_per_fOhm_m2": 0.129, "over_the_bulk's": 6.67, "quanta_with_the_chemical_potential_shifted_by_eV": {"-0.2": 6.48, "-0.1": 7.02, "+0.1": 4.75, "+0.2": 3.41}, "conductivity_over_the_bulk's_if_all_states_had_one_lifetime": 3.48}, "[1-1-1]": {"in_quanta_of_2e2_over_h_per_nm_of_width": 5.72, "per_area_of_the_cross_section_per_fOhm_m2": 0.745, "the_bulk's_per_fOhm_m2": 0.152, "over_the_bulk's": 4.89, "quanta_with_the_chemical_potential_shifted_by_eV": {"-0.2": 5.32, "-0.1": 5.55, "+0.1": 5.16, "+0.2": 4.14}, "conductivity_over_the_bulk's_if_all_states_had_one_lifetime": 2.37}}, "density_of_states_at_the_chemical_potential_per_eV_and_atom_of_the_conductor": 0.704, "the_bulk's_density_of_states": 0.0638, "work_function_eV": 5.05, "excess_energy_eV_per_atom": 0.662, "excess_energy_per_nominal_surface_J_m2": 2.35}, "PBEsol": {"lengths_scaled_by": 0.9988, "ballistic_conductance_along": {"[010]": {"in_quanta_of_2e2_over_h_per_nm_of_width": 6.77, "per_area_of_the_cross_section_per_fOhm_m2": 0.884, "the_bulk's_per_fOhm_m2": 0.136, "over_the_bulk's": 6.51, "quanta_with_the_chemical_potential_shifted_by_eV": {"-0.2": 6.3, "-0.1": 7.01, "+0.1": 4.85, "+0.2": 3.38}, "conductivity_over_the_bulk's_if_all_states_had_one_lifetime": 3.4}, "[1-1-1]": {"in_quanta_of_2e2_over_h_per_nm_of_width": 5.63, "per_area_of_the_cross_section_per_fOhm_m2": 0.735, "the_bulk's_per_fOhm_m2": 0.168, "over_the_bulk's": 4.38, "quanta_with_the_chemical_potential_shifted_by_eV": {"-0.2": 5.2, "-0.1": 5.52, "+0.1": 5.03, "+0.2": 3.87}, "conductivity_over_the_bulk's_if_all_states_had_one_lifetime": 2.06}}, "density_of_states_at_the_chemical_potential_per_eV_and_atom_of_the_conductor": 0.748, "the_bulk's_density_of_states": 0.073, "work_function_eV": 5.02, "excess_energy_eV_per_atom": 0.707, "excess_energy_per_nominal_surface_J_m2": 2.51}, "RPBE": {"lengths_scaled_by": 1.0097, "ballistic_conductance_along": {"[010]": {"in_quanta_of_2e2_over_h_per_nm_of_width": 6.58, "per_area_of_the_cross_section_per_fOhm_m2": 0.85, "the_bulk's_per_fOhm_m2": 0.131, "over_the_bulk's": 6.49, "quanta_with_the_chemical_potential_shifted_by_eV": {"-0.2": 6.28, "-0.1": 6.87, "+0.1": 4.6, "+0.2": 3.27}, "conductivity_over_the_bulk's_if_all_states_had_one_lifetime": 3.35}, "[1-1-1]": {"in_quanta_of_2e2_over_h_per_nm_of_width": 5.66, "per_area_of_the_cross_section_per_fOhm_m2": 0.731, "the_bulk's_per_fOhm_m2": 0.159, "over_the_bulk's": 4.59, "quanta_with_the_chemical_potential_shifted_by_eV": {"-0.2": 5.24, "-0.1": 5.52, "+0.1": 5.05, "+0.2": 3.84}, "conductivity_over_the_bulk's_if_all_states_had_one_lifetime": 2.19}}, "density_of_states_at_the_chemical_potential_per_eV_and_atom_of_the_conductor": 0.782, "the_bulk's_density_of_states": 0.0739, "work_function_eV": 4.87, "excess_energy_eV_per_atom": 0.588, "excess_energy_per_nominal_surface_J_m2": 2.05}, "PBEsol+SOC": {"lengths_scaled_by": 0.9988, "ballistic_conductance_along": {"[010]": {"in_quanta_of_2e2_over_h_per_nm_of_width": 6.34, "per_area_of_the_cross_section_per_fOhm_m2": 0.827, "the_bulk's_per_fOhm_m2": 0.131, "over_the_bulk's": 6.3, "quanta_with_the_chemical_potential_shifted_by_eV": {"-0.2": 5.91, "-0.1": 6.66, "+0.1": 4.69, "+0.2": 3.29}, "conductivity_over_the_bulk's_if_all_states_had_one_lifetime": 3.2}, "[1-1-1]": {"in_quanta_of_2e2_over_h_per_nm_of_width": 5.26, "per_area_of_the_cross_section_per_fOhm_m2": 0.686, "the_bulk's_per_fOhm_m2": 0.164, "over_the_bulk's": 4.19, "quanta_with_the_chemical_potential_shifted_by_eV": {"-0.2": 4.86, "-0.1": 5.07, "+0.1": 4.68, "+0.2": 3.51}, "conductivity_over_the_bulk's_if_all_states_had_one_lifetime": 1.9}}, "density_of_states_at_the_chemical_potential_per_eV_and_atom_of_the_conductor": 0.762, "the_bulk's_density_of_states": 0.073}}, "agreement_on_the_conductance_per_area": {"[010]": {"range_across_methods_as_percent_of_their_mean": 7, "it_is": "above the bulk's in every method"}, "[1-1-1]": {"range_across_methods_as_percent_of_their_mean": 8, "it_is": "above the bulk's in every method"}}, "inside_the_film": {"about": "In r²SCAN. The shares of the conductance along [010] weigh each state by its projections on the atoms' spheres, which favour d orbitals.", "layers": 6, "spacings_of_the_top_layers_in_the_bulk_and_here_A": [[0.995, 0.9], [0.995, 0.928], [0.981, 1.006]], "percent_of_the_conductance_by_layer_from_the_top": [["Si", 8.6], ["W", 37.7], ["Si", 3.7], ["Si", 3.7], ["W", 37.7], ["Si", 8.6]]}, "structure_in_r²SCAN": {"repeat_A": [[3.2138, 0.0, 0.0], [1.6069, 4.2192, 0.0]], "currents'_directions": {"[010]": [1.0, 0.0, 0.0], "[1-1-1]": [0.356, 0.935, 0.0]}, "atoms_A": [["Si", 1.607, 2.946, 7.67], ["W", 1.607, 5.377, 8.569], ["Si", 3.214, 3.622, 9.497], ["Si", 3.214, 6.04, 10.503], ["W", 1.607, 4.285, 11.431], ["Si", 0.0, 2.497, 12.33]]}, "run_times": ["r²SCAN relaxation of a bulk crystal, in VASP, 2 runs (3 atoms): 59 to 133 s each on 16 vCPUs (AMD EPYC, Intel Xeon).", "r²SCAN bands of a bulk crystal, in VASP (3 atoms): 1,541 s on 32 vCPUs (Intel Xeon).", "PBEsol relaxation of a bulk crystal, in VASP, 2 runs (3 atoms): 16 to 63 s each on 16 vCPUs (AMD EPYC, Intel Xeon).", "PBEsol bands of a bulk crystal, in VASP (3 atoms): 377 s on 32 vCPUs (Intel Xeon).", "RPBE relaxation of a bulk crystal, in VASP, 2 runs (3 atoms): 25 to 100 s each on 16 vCPUs (AMD EPYC, Intel Xeon).", "RPBE bands of a bulk crystal, in VASP (3 atoms): 729 s on 32 vCPUs (AMD EPYC).", "PBEsol bands with spin–orbit coupling of a bulk crystal, in VASP (3 atoms): 2,118 s on 32 vCPUs (Intel Xeon).", "PBEsol relaxation of a film, in VASP, 2 runs (6 atoms): 88 to 145 s each on 16 vCPUs (AMD EPYC).", "r²SCAN relaxation of a film, in VASP (6 atoms): 323 s on 16 vCPUs (AMD EPYC).", "r²SCAN single point of a film, in VASP, 2 runs (6 atoms): 243 to 343 s each on 16 vCPUs (AMD EPYC, Intel Xeon).", "r²SCAN bands of a film, in VASP (6 atoms): 3,935 s on 16 vCPUs (AMD EPYC).", "r²SCAN single point of a bulk crystal, in VASP (3 atoms): 385 s on 16 vCPUs (Intel Xeon).", "PBEsol bands of a film, in VASP (6 atoms): 2,547 s on 16 vCPUs (Intel Xeon).", "PBEsol single point of a bulk crystal, in VASP (3 atoms): 170 s on 16 vCPUs (Intel Xeon).", "RPBE bands of a film, in VASP (6 atoms): 2,941 s on 16 vCPUs (AMD EPYC).", "RPBE single point of a bulk crystal, in VASP (3 atoms): 290 s on 16 vCPUs (AMD EPYC).", "PBEsol bands with spin–orbit coupling of a film, in VASP (6 atoms): 11,303 s on 16 vCPUs (AMD EPYC)."]}